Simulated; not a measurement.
{"formula": "BaSr2CaSe4", "space_group": "P2/m", "property": "refractive index and optical absorption", "method": {"name": "r²SCAN+rVV10 by independent particles, moved to HSE06's gap, without excitons, local fields, phonons or spin–orbit coupling", "program": "dft", "known_error": "In our tests on 54 crystals with direct gaps over 1.2 eV, it missed the refractive index measured below the gap by 3% on average, while Abbe numbers were about a quarter too high, and absorption near the edge was often only half the measured."}, "notes": ["The onsets share the error of HSE06's gap. In our tests on 150 semiconductors to which it gave 1 to 4 eV, HSE06 missed the measured gap by 0.3 eV on average, and was up to about 1 eV too narrow in ionic ones.", "The remaining notes are on the crystal's structure and ground state.", "The gap in r²SCAN+rVV10 is typically 20 to 30% too narrow, by our tests."], "caution": "Some of these results are doubtful; see the notes after them.", "structure": {"cell": {"a": 7.671, "b": 4.43, "c": 7.68, "beta": 109.43}, "sites": [["Ba", "1a", 0, 0, 0], ["Sr", "1e", 0.5, 0.5, 0], ["Sr", "1g", 0.5, 0, 0.5], ["Ca", "1f", 0, 0.5, 0.5], ["Se", "2m", 0.2462, 0, 0.737], ["Se", "2n", 0.2553, 0.5, 0.2639]], "relaxed_in": "r²SCAN+rVV10", "starting_structure": "a calculated one from the Alexandria database"}, "values": {"refractive_index_at_long_wavelengths": 2.2, "electronic_permittivity": 4.85, "refractive_index_at_589_nm": 2.32, "birefringence_at_long_wavelengths": 0.003, "birefringence_at_589_nm": 0.006, "abbe_number": 13, "onset_of_direct_absorption_at_1_per_μm_eV": 3.33, "onset_above_band_gap_eV": 0.42, "onset_of_direct_absorption_at_10_per_μm_eV": 3.65, "direct_absorption_at_589_nm_per_μm": 0, "efficiency_of_an_ideal_solar_cell_0.5_μm_thick_by_direct_absorption_percent": 2.3}, "ground_state": {"method": "r²SCAN+rVV10", "program": "dft", "energy_above_hull_meV_per_atom": 40, "magnetic_order": "none"}, "notes_on_the_results": {"notes": ["Every transition is moved up by 0.49 eV, which makes the least direct gap 2.91 eV, as in HSE06. That is also its band gap.", "The transition across r²SCAN+rVV10's least direct gap, at Γ, is weak: its Kane energy 2|p|²/m is 0.19 eV, as a mean over polarisations. That is summed over the 3 transitions within about 0.03 eV of the lowest. The first transition at that point whose mean Kane energy is 1 eV or more lies 0.62 eV higher.", "Direct absorption that is under 1 per μm, but can still matter in a thick piece, begins at the least direct gap of 2.91 eV.", "Some polarisation reaches 1 per μm at 3.30 eV, and at 3.40 eV all of them do, a spread of 0.11 eV. The first polarisation lies along b and the last at 14° from a, 90° apart.", "Up to 10 eV, the mean ε₂, smoothed, has peaks of 7.2 at 6.5 eV and 7.4 at 7.6 eV.", "Sunlight (AM1.5G) offers 2.4 mA/cm² above the band gap of 2.91 eV, of which a film 500 nm thick on a mirror, with no reflection at its front, absorbs 1.0. With only the radiative loss of a perfect absorber with that gap, a film's efficiency would be 2.3%.", "Spin–orbit coupling, which is left out, narrows the least direct gap by 0.14 eV, and may move the onsets by as much."]}, "run_times": {"this_property": ["HSE06 single point with band energies (8 atoms, 45 k-points, bands at 4 k-points): 23 s on 16 vCPUs (AMD EPYC).", "r²SCAN+rVV10 single point with independent-particle optics, 2 runs (8 atoms, 80 k-points): 23 s (1 k-point for the optics, 36 empty bands) and 8.8 min (64 empty bands) on 4 vCPUs (AMD EPYC).", "Together these used 43 vCPU-minutes."]}}